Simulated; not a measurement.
{"formula": "Cr3AlC", "space_group": "Pm-3m", "property": "magnetic ordering temperature, exchange couplings and magnons", "method": {"name": "r²SCAN linear response, with a classical Monte Carlo", "program": "The DFT code and UppASD 6.0.2"}, "notes": ["The spins are turned slightly, with all the electrons free to relax, and the energy is mapped on E = −Σ J e·e over pairs of unit vectors, so a positive J favours parallel spins.", "The model leaves out anisotropy, which can hold a collinear order against a small gain.", "The Curie–Weiss temperature is much rougher than an ordering temperature, and can have the wrong sign where couplings compete.", "A coupling's neighbours are the number of such pairs that an atom of its first site has, on average.", "The remaining notes are on the crystal's structure and ground state.", "r²SCAN can give a metal moments that are too large, or that the real one lacks, and can choose the wrong order."], "caution": "Some of these results are doubtful; see the notes after them.", "structure": {"cell": {"a": 3.945}, "sites": [["Cr", "3c", 0, 0.5, 0.5], ["Al", "1a", 0, 0, 0], ["C", "1b", 0.5, 0.5, 0.5]], "relaxed_in": "r²SCAN", "starting_structure": "a calculated one from the Alexandria database"}, "values": {"curie_temperature_K": null, "mean_field_temperature_K": null, "curie_weiss_temperature_K": 128, "model_keeps_the_order": false, "magnon_bandwidth_meV": null, "mean_spins_with_what_they_induce_μB": {"Cr": 2.33}, "chief_couplings": [{"pair": "Cr–Cr", "distance_Å": 2.79, "neighbours": 8, "J_meV": 9.5}, {"pair": "Cr–Cr", "distance_Å": 3.94, "neighbours": 2, "J_meV": -91.0}, {"pair": "Cr–Cr", "distance_Å": 3.94, "neighbours": 4, "J_meV": 44.6}, {"pair": "Cr–Cr", "distance_Å": 4.83, "neighbours": 16, "J_meV": -11.9}, {"pair": "Cr–Cr", "distance_Å": 5.58, "neighbours": 12, "J_meV": 14.6}, {"pair": "Cr–Cr", "distance_Å": 6.24, "neighbours": 16, "J_meV": -1.0}, {"pair": "Cr–Cr", "distance_Å": 7.89, "neighbours": 2, "J_meV": 5.0}, {"pair": "Cr–Cr", "distance_Å": 7.89, "neighbours": 4, "J_meV": 0.6}, {"pair": "Cr–Cr", "distance_Å": 8.37, "neighbours": 8, "J_meV": -4.8}, {"pair": "Cr–Cr", "distance_Å": 8.37, "neighbours": 16, "J_meV": -0.9}]}, "ground_state": {"method": "r²SCAN", "program": "dft", "energy_above_hull_meV_per_atom": null, "magnetic_order": "ferromagnetic"}, "notes_on_the_results": {"notes": ["In this calculation it is a metal.", "All of one atom's couplings add up to: Cr +33.0 meV. The model fades them out between 12 and 24 Å, and each sum is of the faded ones, though the chief couplings are given whole. Couplings that aren't listed change these sums markedly.", "Cooled in UppASD, the model ends in a spiral or canted state, 180 meV per spin below this order. That gain is 91.6% of the cooled state's energy. In that state the Cr–Cr pairs at 2.79 Å that are parallel in this order have a mean cosine of −0.50, and the Cr–Cr pairs at 4.83 Å that are parallel in this order have a mean cosine of −0.50.", "In a classical Monte Carlo (UppASD) the cooled state orders at 1230 K, against 1530 K in mean field. Since that state isn't the collinear order that was calculated, neither of its temperatures is given as a value. Couplings from small turns may not hold so far from the calculated order, so they suggest only that turning some spins would lower it.", "The response is on a k-mesh of 1,458 points, with a smearing of 0.1 eV.", "A metal's distant couplings converge slowly. In our test on 142 metals of up to 16 atoms, by the force theorem, a k-mesh 1.5 times as fine, with the couplings faded out by 36 Å, changed the mean-field temperature by a median 1%. It changed those stiffnesses and magnon speeds that we would give as values by a median 3%, and one in ten by over 14%, and it reversed the order's stability against small turns in 9 of the metals.", "The remaining notes are on the crystal's structure and ground state.", "The energy above the hull isn't given, since it didn't pass our checks."]}, "run_times": {"this_property": ["r²SCAN single point (5 atoms, 256 k-points, spin-polarised, light settings): 6 s on 4 vCPUs (AMD EPYC).", "r²SCAN single point with exchange couplings (5 atoms, 1,458 k-points, spin-polarised): 17 min on 4 vCPUs (Intel Xeon).", "UppASD, classical Heisenberg Monte Carlo temperature scan with the model's ground state (3 spins and 4,278 couplings per cell, supercells of some thousands of spins): 14 min on 4 vCPUs (AMD EPYC).", "Together these used 2.0 vCPU-hours."]}}